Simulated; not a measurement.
{"formula": "Ni7Ir", "space_group": "Fm-3m", "property": "vacancy", "of": {"defect": "Ni vacancy", "site": ["Ni", "4a", 0, 0, 0], "charge": 0}, "method": {"name": "r²SCAN supercell, relaxed in a fixed cell", "program": "dft", "known_error": "In 25 pure metals the vacancy's energy was 0.3 eV from the measured one on average and up to 1.1 eV off; no alloy or metallic compound was checked, and of magnetic compounds only two oxides, whose O vacancies were 0.3 and 0.9 eV too high."}, "notes": ["It is in a ferromagnetic supercell of 64 atoms that repeats every 10.0 Å.", "An element's sites are numbered in the order in which the structure lists them.", "The values leave out spin–orbit coupling.", "The remaining notes are on the crystal's structure and ground state.", "r²SCAN can give a metal moments that are too large, or that the real one lacks, and can choose the wrong order."], "caution": "Some of these results are doubtful; see the notes after them.", "values": {"formation_energy_with_its_atom_put_in_its_element_eV": 1.22, "the_same_with_no_atom_moved_eV": 1.25, "element_as": "ferromagnetic fcc Ni (space group Fm-3m)", "change_of_net_moment_muB": -0.9}, "structure": {"cell": {"a": 7.093}, "sites": [["Ni", "4a", 0, 0, 0], ["Ni", "24d", 0, 0.25, 0.25], ["Ir", "4b", 0.5, 0.5, 0.5]], "relaxed_in": "r²SCAN", "starting_structure": "a calculated one from the Alexandria database"}, "ground_state": {"method": "r²SCAN", "program": "dft", "energy_above_hull_meV_per_atom": 16, "magnetic_order": "ferromagnetic"}, "notes_on_the_results": {"notes": ["Of the sites that DFT relaxed, the cheapest is Ni1.", "Relaxing moves the nearest atoms: 12 Ni by 0.02 Å inwards.", "A learned potential (PET-OMat) gave DFT its first guesses, and found no other low minimum by pushing the atoms around this vacancy. Also relaxed: Ni2, 0.35 eV higher (its largest move is Ni's 0.05 Å). That comparison is only on the relaxation's coarser k-points.", "The crystal lies above a mixture that has elemental Ni, so Ni's chemical potential in it may be above the element's, which would raise the energy by as much."]}, "run_times": {"this_property": ["The learned potential PET-OMat, relaxations of a supercell with a vacancy (63 atoms, 2 defect positions): 19 s on 16 vCPUs (AMD EPYC).", "r²SCAN relaxation in a fixed cell, 3 runs (3×3×3 k-mesh, spin-polarised, 4 steps): from 35 s (64 atoms) to 80 s (63 atoms) on 16 vCPUs (AMD EPYC), summing to 2.6 min.", "r²SCAN single point, 2 runs (8 atoms, spin-polarised): 8 s (6×6×6 k-mesh) and 17 s (12×12×12 k-mesh) on 4 vCPUs (AMD EPYC).", "r²SCAN single point, 3 runs (63 atoms, spin-polarised): from 30 s (3×3×3 k-mesh) to 3.4 min (6×6×6 k-mesh) on 16 vCPUs (AMD EPYC), summing to 5.0 min.", "Together these used 2.1 vCPU-hours.", "Its runs, timed or not, include those on the perfect crystal, but not any shared ones behind its element's energy."]}}